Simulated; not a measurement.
{"formula": "La3Rh2Ge3", "space_group": "Cmcm", "property": "orbital make-up of the electronic states", "method": {"name": "r²SCAN, with Löwdin's projections of the states", "program": "our DFT code", "known_error": "In our tests on 61 crystals, our DFT code and VASP agreed within 0.05 eV on a centre and 1 point on a share nine times in ten, but another choice of orbitals often changes a share by 10 to 60% of itself, and typically moves a centre by 0.1 eV, or by 0.3 for an early metal's d and 0.7 for a metal's p."}, "notes": ["Our DFT code projects the states on free atoms' orbitals, made orthogonal by Löwdin's method, and our own script averages over energy, so counts and shares are approximate.", "A shell's centre is the mean energy of the middle 80% of its filled states, over all its element's atoms, and its marks are the means around their 10% and 90% points. Its count includes its share of the bonds, so a formally empty shell has one too.", "Energies are from the Fermi level, and states are counted down to −12 eV, or −17 for La 5d, Ge 4s and Ge 4p. A shell may have gaps between its marks, so its centre is a mean and needn't be a level. Weight in a distant band can pull a mark far out, and the centre too.", "Densities of states are of both spins, and are converged to about 5%, except beside narrow peaks and in dips. Those at the Fermi level are averaged over about 0.1 eV, so beside a steep edge they take in its tail.", "The rest of the states lies in shells that aren't named, such as most elements' outer s, or in no orbital, as between the atoms. Most metals' empty p shells aren't projected on, so their neighbours' counts and shares take in part of that weight.", "The d shell of La is wide enough to take in part of the neighbours' states, so its weight in the filled states and at the Fermi level can be too high.", "The f shell of La is empty in the free atom, so its count is mixed in from other states, and its weight in the filled states and at the Fermi level depends much on the projection."], "values": {"filled_shells": {"La 5d": {"electrons_per_atom": 2.1, "centre_eV": -2.23, "lower_mark_eV": -6.9, "upper_mark_eV": -0.3}, "La 4f": {"electrons_per_atom": 0.2, "centre_eV": -1.6, "lower_mark_eV": -4.4, "upper_mark_eV": -0.2}, "Rh 4d": {"electrons_per_atom": 8.3, "centre_eV": -2.54, "lower_mark_eV": -3.9, "upper_mark_eV": -1.1}, "Ge 4s": {"electrons_per_atom": 1.4, "centre_eV": -8.52, "lower_mark_eV": -9.5, "upper_mark_eV": -5.4}, "Ge 4p": {"electrons_per_atom": 2.8, "centre_eV": -2.48, "lower_mark_eV": -4.2, "upper_mark_eV": -0.5}}, "states_at_the_fermi_level_per_eV_per_atom": 0.61, "mean_states_per_eV_per_atom_in_ranges_from_the_fermi_level": {"−1.5 to 0 eV": 0.72, "−0.3 to 0 eV": 0.69, "0 to 0.3 eV": 0.72, "0 to 1.5 eV": 0.66}, "shares_at_the_fermi_level_percent": {"La 5d": 34, "Ge 4p": 31, "Rh 4d": 21, "La 4f": 5, "Ge 4s": 2, "the rest": 8}, "states_at_the_fermi_level_per_eV_per_atom_of_its_element": {"La 5d": 0.55, "La 4f": 0.08, "Rh 4d": 0.51, "Ge 4s": 0.025, "Ge 4p": 0.5}}, "structure": {"cell": {"a": 4.303, "b": 11.411, "c": 14.991}, "sites": [["La", "4c", 0, 0.1534, 0.25], ["La", "8f", 0, 0.4273, 0.105], ["Rh", "8f", 0, 0.2843, 0.6054], ["Ge", "4c", 0, 0.8519, 0.25], ["Ge", "8f", 0, 0.1507, 0.037]], "relaxed_in": "r²SCAN", "starting_structure": "a calculated one from the Alexandria database"}, "ground_state": {"method": "r²SCAN", "program": "our DFT code", "energy_above_hull_meV_per_atom": 61, "magnetic_order": "none"}, "notes_on_the_results": {"notes": ["Within 1.5 eV of the Fermi level the density of states, per eV and atom and averaged over about 0.1 eV, is highest (0.90) at +1.05 eV. Within 1.5 eV of the Fermi level it is lowest (0.38) at +1.30 eV."]}, "run_times": {"this_property": ["Our DFT code, r²SCAN single point with density of states (16 atoms, 243 k-points, 1,280-point k-mesh for the density of states): 66 s on 16 vCPUs (AMD EPYC)."]}}